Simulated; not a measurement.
{"formula": "CaLa2CrO6", "space_group": "P-1", "property": "orbital make-up of the electronic states", "method": {"name": "r²SCAN+U (U = 1 eV on Cr), with Löwdin's projections of the states", "program": "our DFT code", "known_error": "In our tests on eleven compounds of Cr to Ni, VASP's U, which acts on other orbitals than our DFT code's, gave the d states 1 to 9 points more of the valence edge, in one made the lowest empty state another band's, and moved the d states' centre up by up to 0.4 eV and the anion's p down by up to 0.6 in the five where those were compared, while another choice of orbitals often changes a share by 10 to 60% of itself."}, "notes": ["Our DFT code projects the states on free atoms' orbitals, made orthogonal by Löwdin's method, and our own script averages over energy, so counts and shares are approximate.", "A shell's centre is the mean energy of the middle 80% of its filled states, over all its element's atoms, and its marks are the means around their 10% and 90% points. Its count includes its share of the bonds, so a formally empty shell has one too.", "What a shell has below the lowest energy that is counted, as in the 2s bands of N, O and F, is left out, so its count can be short.", "Energies are from the valence-band top, and states are counted down to −12 eV. A shell may have gaps between its marks, so its centre is a mean and needn't be a level. Weight in a distant band can pull a mark far out, and the centre too.", "The U lowers the filled states of the shell that it acts on and raises the empty ones, so these figures depend on its size.", "The shares of the highest filled and the lowest empty state are means over any states that are degenerate with them. Those within 0.3 eV can differ, since a flatter band nearby can outweigh that state.", "The rest of the states lies in shells that aren't named, such as most elements' outer s, or in no orbital, as between the atoms. Most metals' empty p shells aren't projected on, so their neighbours' counts and shares take in part of that weight.", "The empty d shell of Ca is projected on for the shares, and not for the counts.", "The d shells of Ca and La are wide enough to take in part of the neighbours' states, so their weight in the filled states can be too high.", "The f shell of La is empty in the free atom, so its count is mixed in from other states, and its weight in the filled states depends much on the projection.", "The remaining notes are on the crystal's structure and ground state.", "r²SCAN+U can choose the wrong magnetic order, or give one to a crystal that really has none.", "With a U, an order of the d orbitals can distort a crystal far more than it really does."], "caution": "The crystal's structure or ground state is in some doubt; see the notes after the results.", "values": {"filled_shells": {"La 5d": {"electrons_per_atom": 1.2, "centre_eV": -2.77, "lower_mark_eV": -4.2, "upper_mark_eV": -1.1}, "La 4f": {"electrons_per_atom": 0.2, "centre_eV": -1.94, "lower_mark_eV": -3.7, "upper_mark_eV": -0.8}, "Cr 3d": {"electrons_per_atom": 3.9, "centre_eV": -2.88, "lower_mark_eV": -4.4, "upper_mark_eV": -0.1}, "O 2p": {"electrons_per_atom": 4.9, "centre_eV": -2.33, "lower_mark_eV": -4.0, "upper_mark_eV": -0.9}}, "shares_within_0.3_eV_of_the_valence_band_top_percent": {"Cr 3d": 49, "O 2p": 41, "La 5d": 4, "Ca 3d": 1, "La 4f": 1, "the rest": 4}, "shares_within_0.3_eV_of_the_conduction_band_bottom_percent": {"Cr 3d": 68, "O 2p": 22, "La 5d": 4, "Ca 3d": 1, "La 4f": 1, "the rest": 3}, "shares_of_the_highest_filled_state_percent": {"Cr 3d": 46, "O 2p": 46, "La 5d": 3, "La 4f": 1, "Ca 3d": 1, "the rest": 4}, "shares_of_the_lowest_empty_state_percent": {"Cr 3d": 72, "O 2p": 16, "La 5d": 4, "Ca 3d": 4, "La 4f": 1, "the rest": 3}}, "structure": {"cell": {"a": 5.549, "b": 5.674, "c": 5.761, "alpha": 91.7, "beta": 118.74, "gamma": 118.54}, "sites": [["Ca", "1a", 0, 0, 0], ["La", "2i", 0.4906, 0.2494, 0.7283], ["Cr", "1g", 0, 0.5, 0.5], ["O", "2i", 0.1161, 0.808, 0.3412], ["O", "2i", 0.1283, 0.3397, 0.3283], ["O", "2i", 0.4467, 0.7196, 0.828]], "relaxed_in": "r²SCAN+U (U = 1 eV on Cr)", "starting_structure": "a calculated one from the Alexandria database"}, "ground_state": {"method": "r²SCAN+U", "program": "our DFT code", "energy_above_hull_meV_per_atom": 56, "magnetic_order": "antiferromagnetic"}, "notes_on_the_results": {"notes": ["The remaining notes are on the crystal's structure and ground state.", "The crystal's relaxation began in space group R-3 with 10 atoms in the primitive cell, and didn't keep that symmetry.", "The electrons with a U may settle in several states, and this is the lowest that a search found in this cell.", "In our tests on oxides of tetravalent or pentavalent Cr, so narrow a gap in r²SCAN with a U was typically a quarter of HSE06's. So it may be several times too narrow, though the only one that we could set against measurement was too wide."]}, "run_times": {"this_property": ["Our DFT code, r²SCAN+U single point with density of states, 2 runs (20 atoms, 120 k-points, 700-point k-mesh for the density of states, spin-polarised): 5.3 to 6.2 min each on 16 vCPUs (AMD EPYC).", "Of these, the runs added for the analysis of the shells (methods run: r²SCAN+U) used 85 vCPU-minutes.", "Of these, the runs added for the analysis of the band edges (methods run: r²SCAN+U) used 99 vCPU-minutes.", "A calculation may also rest on runs that weren't added for it."]}}